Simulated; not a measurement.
{"formula": "Er3FeGe3", "space_group": "Cmcm", "property": "plasma frequency and Fermi velocity", "method": {"name": "r²SCAN", "program": "Our DFT code and BoltzTraP2 26.3.1", "known_error": "In our tests on 28 metals, its plasma frequencies missed the measured ones by 13% in the median and were mostly too high, most of all in the magnets Fe and FeSn, at 1.7 and 2.6 times the measured."}, "notes": ["BoltzTraP2 interpolated the bands from 949 irreducible k-points. The sums over the Fermi surface are at 300 K, without spin–orbit coupling. The plasma frequency is Drude's, unscreened. All electrons are taken to have one mean free path λ, which isn't calculated. Correlations that make electrons heavier are left out.", "These are the figures of the magnetic order that is given, and can change much with that order.", "The remaining notes are on the crystal's structure and ground state.", "A real form can lie above another if it is made at high pressure or temperature. DFT can also misrank two forms, as r²SCAN puts rutile above anatase, and hcp Co above bcc.", "Er is calculated as trivalent, with its 4f electrons held in the core, so their moment and levels are left out. Its PAW file is pslibrary's, regenerated with an added f projector that was set by agreement with VASP.", "r²SCAN puts the magnetic metals Cr, Fe and Co too low in energy beside many of their compounds, so one that has been made can seem unstable, most of all where that element is among its competing phases.", "r²SCAN can give a metal moments that are too large, or that the real one lacks, and can choose the wrong order."], "caution": "The crystal's structure or ground state is in some doubt; see the notes after the results.", "structure": {"cell": {"a": 4.082, "b": 10.41, "c": 13.449}, "sites": [["Er", "4c", 0, 0.0073, 0.25], ["Er", "8f", 0, 0.2876, 0.1016], ["Fe", "4a", 0, 0, 0], ["Ge", "4c", 0, 0.7291, 0.25], ["Ge", "8f", 0, 0.4257, 0.5923]], "relaxed_in": "r²SCAN", "starting_structure": "a calculated one from the Materials Project"}, "values": {"plasma_frequency_eV": 2.2, "rms_fermi_velocity_1e5_m_per_s": 2.69, "resistivity_times_mean_free_path_1e-16_ohm_m2": 29.0, "lowest_plasma_frequency_eV": 1.87, "highest_plasma_frequency_eV": 2.56, "resistivity_times_mean_free_path_along_best_axis_1e-16_ohm_m2": 21.6, "resistivity_times_mean_free_path_along_worst_axis_1e-16_ohm_m2": 39.0, "spin_polarisation_of_current_percent": 32}, "ground_state": {"method": "r²SCAN", "program": "our DFT code", "energy_above_hull_meV_per_atom": 89, "magnetic_order_without_4f_moments": "ferromagnetic", "kind_of_order_is_decided_in_this_method": false}, "notes_on_the_results": {"notes": ["The plasma frequency is 2.56 eV along a, 2.12 along c and 1.87 along b, with a root mean square of 2.20.", "The resistivity times λ is 21.6 × 10⁻¹⁶ Ω m² along a, 31.7 along c and 39.0 along b, with a harmonic mean of 29.0.", "The mean plasma frequency is 1.79 eV for the majority spin and 1.28 eV for the minority spin, which add in squares. In these sums the two spins have 0.35 and 0.18 states per eV and atom, with root-mean-square velocities of 2.69 and 2.69 × 10⁵ m/s. With one relaxation time, the current's spin polarisation is 32%, in favour of the majority spin.", "The remaining notes are on the crystal's structure and ground state.", "Another structure of this formula, one built by analogy with a form of Er₃FeSi₃, in space group C2/m, lies 63 meV per atom below the crystal.", "The magnetic order is undecided, since the lowest states are too close to rank with confidence."]}, "run_times": {"this_property": ["Our DFT code, r²SCAN single point with band energies, 8 runs (14 atoms, 320 k-points, spin-polarised): from 43 s (bands at 60 k-points) to 99 s (bands at 320 k-points) on 16 vCPUs (AMD EPYC), summing to 9.9 min.", "BoltzTraP2, band interpolation and Boltzmann transport, 4 runs (14 atoms, 14 bands): from 3 s (60 irreducible k-points) to 7 s (949 irreducible k-points) on 4 vCPUs (AMD EPYC), summing to 17 s.", "Together these used 2.7 vCPU-hours."]}}